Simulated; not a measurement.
{"series": "Permittivity and gap: perovskite BaTiO₃ with 1 M for Ba and 1 Li for Ba in 8 formula units, in the lowest arrangement found, stress-free", "what_changes": "M", "about": "These values are gathered from the members' own records, and the series may have further members that aren't given here. A pair of members is compared in the methods that have both. The methods disagree on it if two put it in opposite orders, each by more than any stated margin, and it's otherwise too close to tell if one is within that margin. Signs are counted likewise. A percentage is null where the mean size is within the margin. Agreement between methods doesn't show that they're right.", "quantities": [{"quantity": "1000 over the mean static permittivity", "methods_and_checks": ["DFT in VASP at 0 K, in small ordered cells, from structures that the learned potential PET-MAD proposed. Each functional has its own relaxations. A ferroelectric cell's permittivity is that of one frozen domain. So a dopant or strain that makes it more polar can lower it here, and yet raise it at room temperature, by bringing the Curie point nearer. No such permittivity has a check against measurements. Of the checks against measurements that bear on such cells, r²SCAN+rVV10 passed 2 and missed 3, as the members' records say. It missed the check of changes with doping and alloying. A doped cell is one arrangement in one shape of cell, either of which can decide the sign of a change."]}, {"quantity": "the permittivity between fields of ±1 MV/cm along the most polarisable axis", "methods_and_checks": ["DFT in VASP at 0 K, in small ordered cells, from structures that the learned potential PET-MAD proposed. Each functional has its own relaxations. Of the checks against measurements that bear on such cells, r²SCAN+rVV10 passed none and missed 1, as the members' records say. A doped cell is one arrangement in one shape of cell, either of which can decide the sign of a change."], "agreement": {"margin": 5.3, "all methods": {"on_each_pair's_order": {"agree": 1, "disagree": 0}}}}, {"quantity": "the gap, in eV", "methods_and_checks": ["DFT in VASP at 0 K, in small ordered cells, from structures that the learned potential PET-MAD proposed. Each functional has its own relaxations, but for the hybrids and any G₀W₀, which are on the r²SCAN+rVV10 structures. Of the checks against measurements that bear on such cells, HSE06 passed 1 and missed none, as the members' records say. A doped cell is one arrangement in one shape of cell, either of which can decide the sign of a change."], "agreement": {"margin": 0.02, "all methods": {"on_each_pair's_order": {"agree": 1, "disagree": 0}}}}]}